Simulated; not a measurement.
{"formula": "Rh2AuAl", "space_group": "P4/mmm", "property": "Mössbauer parameters", "of": {"nucleus": "197Au"}, "method": {"name": "r²SCAN", "program": "dft", "known_error": "Those of linear gold(I) were 11 to 38% too small, and those of square-planar gold(III) up to 1.9 mm/s off, most of all where the measured one is near zero."}, "notes": ["Spin–orbit coupling is left out, which can move the gradients at and beside Au. In our tests it moved some heavy elements' by next to nothing, and Bi's in Bi₂Se₃ by over half."], "structure": {"cell": {"a": 2.916, "c": 6.828}, "sites": [["Rh", "2g", 0, 0, 0.2863], ["Au", "1c", 0.5, 0.5, 0], ["Al", "1d", 0.5, 0.5, 0.5]], "relaxed_in": "r²SCAN", "starting_structure": "a calculated one from the Alexandria database"}, "values": {"sites": {"Au": {"isomer_shift_mm_per_s": null, "quadrupole_splitting_mm_per_s": 0.12, "Vzz_1e21_V_per_m2": 1.09, "asymmetry": 0, "Vzz_axis": "along c"}}}, "ground_state": {"method": "r²SCAN", "program": "dft", "energy_above_hull_meV_per_atom": 89, "magnetic_order": "none"}, "notes_on_the_results": {"notes": ["The parameters are for atoms at rest. Velocities are for the γ ray of 77.3 keV. The splitting has the sign of eQVzz, for the ground level's tabulated quadrupole moment Q of +547 mb (Stone, IAEA, INDC(NDS)-0833, 2021).", "At Au the isomer shift comes out as +0.84 mm/s.", "At Au, a coarser mesh of k-points changes the quadrupole splitting by 0.01 mm/s.", "By Löwdin's projections in the DFT code, Au's d orbitals hold 9.68 electrons, and dxy + dx²−y² − (dxz + dyz)/2 − dz² is +0.01, with z along the axis of Vzz. These counts move charge from anions to cations, so they compare only between sites with like neighbours, and to about 0.03 electron. A positive imbalance makes Vzz more positive, but uneven p orbitals, which aren't counted, often outweigh it.", "The isomer shift is against a source in Pt, from the density at the nucleus by a straight line that is fitted to the measured shifts of 12 sites. It misses those by nearly a fifth of their range, so the shift isn't given as a value."]}, "run_times": {"this_property": ["r²SCAN single point with electric field gradients (4 atoms, 17,248 k-points): 42 s on 4 vCPUs (Intel Xeon).", "r²SCAN single point with electric field gradients on a coarser k-mesh as a check (4 atoms, 7,056 k-points): 63 s on 4 vCPUs (Intel Xeon).", "r²SCAN single point (4 atoms, 3,584 k-points): 33 s on 4 vCPUs (Intel Xeon).", "Together these used 9.2 vCPU-minutes."]}}